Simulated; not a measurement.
{"material": "amorphous Sn₄₇Zr₂₄Al₁₇In₁₂ oxide", "family": "amorphous oxide semiconductors", "design": {"base": "Sn", "second": "In", "second_percent": 12, "third": "Al", "third_percent": 17, "fourth": "Zr", "fourth_percent": 24}, "nominal_atomic_percent": {"Al": 5.95, "In": 4.2, "O": 64.97, "Sn": 16.46, "Zr": 8.41}, "method": "One cell of this glass, which learned potentials quenched from the melt and DFT then relaxed. One cell's values scatter about the glass's. Springs kept the hot anions from pairing. So fast a quench leaves more disorder than a real glass has, and the composition may really crystallise or unmix. VASP then calculated the cells in r²SCAN+rVV10 at one k-point, without spin. A cell counts as relaxed if no force is over 0.15 eV/Å. A learned potential proposes how the ions follow a strain or a field, and directions in which it slides are pinned. That can leave one cell's modulus a fifth too high. The moduli are Voigt's averages, an upper bound. Neighbours are counted within 1.32 times the cation's usual distance to its three nearest anions, and their means are over the cations. The mean bond length averages each kind of bond's median. The formation energy is from the elements' crystals and molecules, whose runs had their own cutoff and k-meshes, with no correction. The electrons' responses are plain r²SCAN's. The spectrum is of independent electrons on a finer mesh, with the empty bands raised by HSE06's shift. Tauc's line is fitted where α is 30,000 to 200,000 per cm, and no gap is given where it ends well below the cells' lowest transitions. The index is at 633 nm, from ε∞ in a finite field, with that spectrum's dispersion.", "check_against_measurements": {"summary": "Against measurements on dense films and bulk glasses of oxides and oxynitrides, this method's mean error, and its root-mean-square error in a change, were: density 1% low and 5% (45 cases); Young's modulus 18% low and 21% (29 cases); index 1% high and 3% (34 cases); dielectric constant κ 3% low and 37% (76 cases); Tauc gap 13% low and 23% (31 cases, and 1 with no value). Over amorphous materials of all sorts, they were 1% high and 2% for 50 bond lengths, and 1% high and 13% for 53 coordination numbers. No formation energy or thermal conductivity was compared.", "properties": {"density": {"bar": "met", "least_change_taken_as_resolved": "12%"}, "Young's modulus": {"bar": "missed, with an error in a change of 21% (23% among films), against a bar of 11% and 64% for predicting no change", "least_change_taken_as_resolved": "26%"}, "refractive index": {"bar": "missed, with an error in a change of 4.1% among films, against a bar of 3.5% and 19% for predicting no change", "least_change_taken_as_resolved": "7%"}, "dielectric constant κ": {"bar": "missed, with an error in a change of 37% (45% among films), against a bar of 15% and 90% for predicting no change", "least_change_taken_as_resolved": "57%"}, "mean bond length": {"bar": "missed, with an error in a change of 2.7% among films, against a bar of 2% and 22% for predicting no change", "least_change_taken_as_resolved": "4%"}, "mean coordination number": {"bar": "missed, with an error in a change of 13% (15% among films), against a bar of 10% and 69% for predicting no change", "least_change_taken_as_resolved": "17%"}}}, "atoms_in_the_cell": {"Al": 5, "In": 5, "O": 63, "Sn": 16, "Zr": 8}, "density_g_per_cm3": 5.912, "youngs_modulus_gpa": 129.938, "mean_coordination": 5.735, "mean_bond_length_angstrom": 2.053, "formation_energy_ev_per_atom": -2.413, "bulk_modulus_gpa": 118.132, "shear_modulus_gpa": 49.343, "failures": [], "structure_from_the_learned_potential": {"cubic_cell_side_angstrom": 10.691, "positions_angstrom": {"Al": [[8.467, 4.052, 6.821], [2.62, 5.768, 8.284], [5.57, 10.27, 5.125], [3.371, 3.114, 7.497], [9.226, 6.113, 8.356]], "In": [[0.228, 7.21, 5.978], [6.634, 9.131, 9.08], [3.914, 5.582, 2.499], [4.158, 2.024, 3.158], [5.99, 5.539, 8.473]], "O": [[1.654, 8.036, 4.536], [10.614, 5.459, 4.959], [2.559, 1.993, 0.163], [5.873, 4.38, 10.337], [0.305, 1.773, 1.407], [4.134, 8.625, 7.332], [7.436, 6.383, 3.885], [7.256, 0.536, 8.584], [5.387, 1.873, 1.375], [2.96, 0.292, 2.341], [5.596, 7.303, 9.722], [8.349, 3.925, 4.974], [5.569, 9.348, 1.5], [5.545, 0.612, 3.675], [7.94, 6.04, 9.495], [3.97, 9.367, 4.611], [1.688, 9.727, 7.779], [9.943, 0.223, 5.2], [8.136, 0.932, 0.686], [4.645, 2.221, 8.735], [8.403, 9.307, 10.129], [1.955, 0.465, 5.227], [1.764, 5.316, 2.753], [2.114, 6.631, 6.798], [2.746, 3.977, 5.873], [0.423, 4.458, 0.257], [8.12, 1.803, 3.037], [1.985, 4.096, 8.524], [2.245, 2.792, 3.249], [7.264, 0.451, 5.517], [7.345, 8.572, 7.255], [10.283, 3.665, 2.964], [10.676, 10.171, 10.491], [5.113, 0.279, 6.727], [9.959, 7.006, 2.777], [4.109, 4.891, 7.843], [4.832, 9.946, 9.645], [2.528, 9.551, 10.432], [5.539, 6.582, 1.651], [7.931, 7.37, 1.248], [2.552, 1.525, 7.497], [8.41, 5.915, 6.799], [9.169, 8.17, 5.4], [3.051, 7.539, 1.764], [0.233, 7.593, 0.369], [8.137, 4.499, 1.773], [0.175, 1.604, 8.647], [6.409, 8.699, 4.696], [9.85, 4.493, 7.981], [5.73, 6.192, 6.409], [6.916, 3.859, 7.685], [4.864, 3.986, 3.601], [4.921, 2.819, 6.23], [9.161, 2.748, 10.122], [0.781, 9.406, 2.284], [8.477, 2.206, 6.871], [0.125, 2.572, 5.671], [2.6, 7.085, 9.494], [9.823, 10.243, 7.78], [8.031, 9.584, 2.544], [4.035, 6.333, 4.496], [3.45, 4.237, 0.943], [10.487, 7.291, 8.142]], "Sn": [[3.436, 7.765, 5.73], [8.882, 1.927, 4.889], [4.697, 4.665, 5.491], [8.593, 9.872, 6.292], [1.594, 3.49, 1.486], [9.122, 2.662, 1.461], [4.503, 2.87, 10.599], [7.332, 7.191, 5.741], [1.138, 7.2, 2.209], [0.229, 3.456, 9.26], [7.062, 5.695, 0.568], [2.141, 9.903, 3.802], [6.389, 1.887, 7.343], [6.743, 0.459, 2.041], [1.581, 0.281, 0.852], [9.102, 5.27, 3.517]], "Zr": [[6.648, 8.054, 2.713], [3.645, 10.474, 8.048], [4.199, 8.312, 0.174], [9.393, 8.826, 1.108], [1.182, 3.873, 4.658], [1.047, 8.461, 9.323], [0.737, 0.739, 6.798], [9.114, 0.663, 9.471]]}}, "structure_relaxed_by_dft": {"cubic_cell_side_angstrom": 10.688, "positions_angstrom": {"Al": [[8.473, 4.046, 6.82], [2.623, 5.768, 8.284], [5.568, 10.271, 5.121], [3.374, 3.109, 7.492], [9.223, 6.104, 8.358]], "In": [[0.227, 7.208, 5.985], [6.644, 9.113, 9.088], [3.911, 5.586, 2.505], [4.154, 2.025, 3.164], [5.987, 5.537, 8.47]], "O": [[1.64, 8.045, 4.536], [10.602, 5.462, 4.957], [2.545, 2.01, 0.149], [5.864, 4.376, 10.337], [0.307, 1.779, 1.424], [4.15, 8.607, 7.321], [7.433, 6.383, 3.889], [7.25, 0.529, 8.585], [5.371, 1.871, 1.366], [2.959, 0.298, 2.333], [5.594, 7.291, 9.731], [8.348, 3.916, 4.975], [5.568, 9.346, 1.491], [5.546, 0.612, 3.668], [7.937, 6.034, 9.496], [3.963, 9.37, 4.601], [1.696, 9.701, 7.747], [9.948, 0.219, 5.196], [8.118, 0.941, 0.677], [4.646, 2.224, 8.732], [8.413, 9.304, 10.132], [1.974, 0.49, 5.209], [1.757, 5.322, 2.759], [2.11, 6.626, 6.798], [2.756, 3.966, 5.871], [0.431, 4.484, 0.245], [8.124, 1.786, 3.04], [1.993, 4.09, 8.522], [2.242, 2.801, 3.25], [7.265, 0.445, 5.512], [7.348, 8.564, 7.256], [10.286, 3.677, 2.947], [10.679, 10.173, 10.485], [5.112, 0.28, 6.723], [9.947, 7.015, 2.774], [4.109, 4.889, 7.836], [4.832, 9.93, 9.634], [2.525, 9.559, 10.417], [5.535, 6.579, 1.66], [7.925, 7.367, 1.249], [2.561, 1.517, 7.491], [8.406, 5.908, 6.801], [9.166, 8.162, 5.397], [3.048, 7.553, 1.776], [0.242, 7.585, 0.373], [8.126, 4.492, 1.767], [0.181, 1.593, 8.64], [6.392, 8.69, 4.7], [9.851, 4.486, 7.983], [5.733, 6.184, 6.398], [6.919, 3.855, 7.688], [4.875, 3.983, 3.596], [4.925, 2.814, 6.225], [9.186, 2.733, 10.132], [0.772, 9.413, 2.287], [8.476, 2.199, 6.879], [0.12, 2.574, 5.666], [2.598, 7.093, 9.484], [9.827, 10.222, 7.774], [8.023, 9.583, 2.548], [4.009, 6.322, 4.502], [3.44, 4.248, 0.947], [10.476, 7.29, 8.146]], "Sn": [[3.427, 7.766, 5.722], [8.879, 1.918, 4.893], [4.703, 4.658, 5.487], [8.594, 9.862, 6.288], [1.579, 3.511, 1.494], [9.115, 2.657, 1.471], [4.482, 2.88, 10.593], [7.33, 7.189, 5.744], [1.134, 7.206, 2.219], [0.243, 3.447, 9.259], [7.051, 5.694, 0.569], [2.137, 9.908, 3.794], [6.382, 1.887, 7.353], [6.729, 0.458, 2.027], [1.582, 0.298, 0.842], [9.096, 5.273, 3.509]], "Zr": [[6.64, 8.052, 2.717], [3.649, 10.455, 8.041], [4.195, 8.315, 0.178], [9.393, 8.819, 1.126], [1.185, 3.879, 4.664], [1.038, 8.465, 9.323], [0.745, 0.728, 6.794], [9.11, 0.661, 9.463]]}}, "run_times": ["melt and quench on the learned potential PET-MAD-S 1.6 (with VASP's single points, to correct its pressure), 6 runs (97 to 103 atoms): 3,442 to 7,509 s each on 16 vCPUs (AMD EPYC).", "r²SCAN+rVV10 relaxation in VASP, 6 runs (97 to 103 atoms): 413 to 1,153 s each on 16 vCPUs (AMD EPYC, Intel Xeon).", "r²SCAN response to a field in VASP, 4 runs (97 to 103 atoms): 1,999 to 2,816 s each on 16 vCPUs (AMD EPYC).", "r²SCAN+rVV10 force constants in VASP, 4 runs (97 to 103 atoms): 712 to 1,383 s each on 16 vCPUs (AMD EPYC).", "r²SCAN+rVV10 elastic constants in VASP, 6 runs (97 to 103 atoms): 1,151 to 2,461 s each on 16 vCPUs (AMD EPYC).", "HSE06 levels in VASP, 4 runs (97 to 103 atoms): 211 to 371 s each on 16 vCPUs (AMD EPYC).", "r²SCAN optical spectrum in VASP, 4 runs (97 to 103 atoms): 1,381 to 2,105 s each on 16 vCPUs (AMD EPYC, Intel Xeon)."]}